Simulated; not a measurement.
{"step": "CHCHCCHCH* → CHCHCCHC* + H*", "face": "C49-TiSi₂(021)", "about": "Part of a network of reactions for the thermal atomic layer deposition of TiSi2 on itself. The slab was cut from the crystal at rev-vdW-DF2's lattice (a = 3.537, b = 13.585, c = 3.572 Å), and is 8.6 Å thick, with its lowest 56% of atoms held and Si outermost. In rev-vdW-DF2 it had the lowest surface energy, by only 0.1%, of 34 endings of 9 low-index faces that aren't polar, each in its smallest cell, at chemical potentials midway between those of the film's equilibria with its two neighbouring solids. In rev-vdW-DF2's tests of this slab with Cl, CO and an adatom, a finer k-mesh than the energies' moved an energy of adsorption by up to 0.010 eV (0.7%), a wider cell (where the site was the same) by 0.01 eV (0.8%), and more held layers by 0.04 eV (3.3%), where the percentages are of those energies' mean size. By rev-vdW-DF2's static energies this ending would take up more Si even at the film's Si-poor limit, so a lone fragment here binds to a face that would probably be partly covered. The solid TiSi2 of a cycle's reactions is the usual form, against which this one's static energy is -0.015 eV an atom in rev-vdW-DF2. The film is taken to be this form of the crystal, though it may grow in another, or be amorphous.", "method": "Plane-wave PAW DFT in our DFT code. rev-vdW-DF2 made the structures and vibrations, from starts that learned potentials proposed, and r²SCAN+rVV10, optB88-vdW and RPBE are single points on those structures. optB88-vdW is close kin to rev-vdW-DF2, so their agreement shows little, and RPBE has no dispersion, so it binds large fragments too weakly. A star marks what is adsorbed. Each fragment is alone in its cell on a clean face, where a film that grows is crowded and rough. Energies are electronic, with no zero-point energy unless they say so. The slab is Ti30Si60, with its lowest 50 atoms held, in a cell of 1.36 nm² by 25 Å, with a dipole correction. Its k-mesh is 2×2 shifted for structures and 3×3 for energies, which are extrapolated from a Gaussian smearing of 0.2 eV. Each energy had a search for lower electronic states. rev-vdW-DF2's also tested for a magnet, and the other methods have spin only where it found one. Wavenumbers are with the slab held still, so by the reduced mass the stretch of a bond to one of its atoms is too low, by up to about half where that atom is much the lighter. Reactants and products are each at their lowest found, and apart, from runs that aren't among those timed here. Atoms count as bonded within 1.22 times the sum of their covalent radii plus 0.1 Å, and hollows of different stacking aren't told apart.", "search": "The learned potential PET-MAD began 18 scans and 40 guesses with the bonds half made, and refined the lowest, which it also tried at 24 other places. Another learned potential climbed from 32 copies of the lowest tops. DFT tried 1 of the lowest paths, and a lower one may exist. Moves between sites and conformers are taken to be faster than the step. One calculator jumped between all these structures, which is the likely cause of any warning on its trajectory's energy.", "known_errors": ["Against 15 barriers of small molecules on Ru, Rh, Ir and NiAl, derived from measurements (three are those of functionals that match molecular beams, one of them RPBE), the mean absolute error was 0.41 eV (46% of the mean size) in rev-vdW-DF2, 0.50 (55%) in r²SCAN+rVV10, 0.35 (39%) in optB88-vdW and 0.16 (18%) in RPBE. On average rev-vdW-DF2 put the 7 from the gas 0.56 eV (77%) too low, the 5 splittings on the surface 0.29 eV (31%) too low and the 3 recombinations 0.28 eV (22%) too high. In rev-vdW-DF2, 29 differences between them of over 0.2 eV (0.87 on average) were 58% off, and 86% had the right sign. So rev-vdW-DF2 missed our pass mark (0.2 eV and 25%, with differences under 50% off and 85% right in sign). RPBE met it. Trends between faces are barely tested. No measured case had a halogen, a precursor or a large ligand, or was on Mo or a silicide.", "A random 162 steps were searched again on PET-MAD alone, about three times as hard and from another seed. In rev-vdW-DF2 its top was over 0.1 eV lower (about 14% of a typical barrier) in 24, and that much higher in 11. Only 10 of the lower ones were converged saddles that lead to the products, and those were at most 0.5 eV lower.", "As a test of the program alone, VASP made r²SCAN+rVV10 single points on the same structures for 1099 steps of smaller fragments without spin. Its barriers differed from our DFT code's by a mean 0.004 eV (0.6% of their mean size), and by at most 0.03."], "outcome": "The top is a saddle that was converged on DFT's forces, with a negative curvature along its mode. DFT relaxations from its two sides gave the structures before and after it. Those could stop at 0.05 eV/Å, so either may be a shelf and no true minimum.", "top_above_the_reactants_eV": {"rev-vdW-DF2": 0.7, "r²SCAN+rVV10": 0.76, "optB88-vdW": 0.76, "RPBE": 0.81, "range": "0.11 eV, 15% of their mean size (0.06 eV without RPBE)"}, "reaction_energy_eV": {"rev-vdW-DF2": 0.28, "r²SCAN+rVV10": 0.28, "optB88-vdW": 0.29, "RPBE": 0.38, "range": "0.10 eV, 33% of their mean size (0.01 eV without RPBE)", "signs": "agree"}, "rates": {"about": "By transition-state theory, at kT/h over the highest in free energy of the top and the two sides, with no tunnelling, diffusion or count of equivalent paths. Where two fragments meet, a constant is per site, and is to be multiplied by both coverages. The adsorbate's atoms vibrate harmonically on a rigid slab, with imaginary modes and those under 50 cm⁻¹ raised to that, which understates the entropy of what is loosely bound.", "°C": [200, 300, 400], "forward": {"rev-vdW-DF2_zero_point_change_to_the_top_eV": -0.16, "rev-vdW-DF2_prefactor_over_the_top_at_300_°C_per_s": "9.3e+12", "log10_rate_constant_per_s": {"rev-vdW-DF2": [7.1, 8.2, 9.0], "r²SCAN+rVV10": [6.5, 7.7, 8.5], "optB88-vdW": [6.5, 7.7, 8.6], "RPBE": [6.0, 7.3, 8.2], "range": [1.1, 0.9, 0.8], "range_without_RPBE": [0.6, 0.5, 0.5]}}, "backward": {"rev-vdW-DF2_zero_point_change_to_the_top_eV": -0.04, "rev-vdW-DF2_prefactor_over_the_top_at_300_°C_per_s": "7.4e+12", "log10_rate_constant_per_s": {"rev-vdW-DF2": [8.7, 9.5, 10.0], "r²SCAN+rVV10": [8.1, 9.0, 9.6], "optB88-vdW": [8.3, 9.1, 9.7], "RPBE": [8.7, 9.4, 10.0], "range": [0.6, 0.5, 0.4], "range_without_RPBE": [0.6, 0.5, 0.4]}}}, "in_rev-vdW-DF2": {"apart": {"CHCHCCHCH*": "C to 1 Si and 1 Ti (×3); C to 1 Ti (×2)", "CHCHCCHC*": "C to 1 Si and 2 Ti; C to 1 Ti; C to 1 Si and 1 Ti (×2)", "H*": "H to 1 Si"}, "along_the_path": {"before": {"eV_against_the_top_on_the_structures_mesh": -0.44, "parting_C8–H9_Å": 1.14, "bonded": "C to 1 Si and 1 Ti (×2); C to 1 Ti; C to 1 Si and 2 Ti; H to 1 Ti"}, "top": {"eV_against_the_top_on_the_structures_mesh": 0.0, "parting_C8–H9_Å": 1.61, "bonded": "C to 1 Si and 1 Ti (×2); C to 1 Ti; C to 1 Si and 2 Ti; H to 1 Si and 1 Ti"}, "after": {"eV_against_the_top_on_the_structures_mesh": -0.31, "parting_C8–H9_Å": 2.55, "bonded": "C to 1 Si and 1 Ti (×2); C to 1 Ti; C to 1 Si and 2 Ti; H to 1 Si"}}, "at_the_top": {"bonds_to_the_slab_Å": {"C1–Si(s)": [1.86], "C1–Ti(s)": [2.48], "C5–Si(s)": [1.89], "C5–Ti(s)": [2.33], "C6–Ti(s)": [2.3], "C8–Si(s)": [1.89], "C8–Ti(s)": [2.21, 2.29], "H9–Si(s)": [1.83], "H9–Ti(s)": [1.89]}, "own_bonds_Å": {"C1–H2": 1.1, "C1–C3": 1.39, "C3–H4": 1.1, "C3–C5": 1.47, "C5–C6": 1.44, "C6–H7": 1.1, "C6–C8": 1.42}, "bader_charge_e": -3.08, "bader_charges_e": {"C1": -0.89, "H2": 0.05, "C3": -0.04, "H4": 0.04, "C5": -0.82, "C6": -0.1, "H7": 0.03, "C8": -1.15, "H9": -0.2}, "work_function_eV": {"clean": 4.95, "with_it": 4.53}, "d_band_centre_of_the_bonded_atoms_when_clean_eV": 1.01, "largest_move_of_a_slab_atom_Å": 0.3, "wavenumbers_cm-1": "1011i 161 233 335 352 406 431 458 512 561 626 678 701 813 845 901 1027 1124 1192 1253 1312 1333 1345 1402 2947 2969 3016", "structure_Å": "C1 0.00 0.00 0.97; H2 0.83 -0.29 1.62; C3 -0.64 1.18 1.32; H4 -0.18 1.72 2.17; C5 -1.84 1.87 0.82; C6 -1.90 3.27 1.17; H7 -1.14 3.57 1.91; C8 -2.56 4.32 0.47; H9 -4.15 4.10 0.44; Ti(s) 1.30 0.89 -0.95; Si(s) -0.48 -1.17 -0.40; Ti(s) -1.31 3.15 -1.05; Si(s) -3.03 1.04 -0.39; Ti(s) -3.90 5.29 -1.00; Si(s) -1.48 5.82 0.13; Si(s) -5.66 3.42 -0.36"}}, "run_times": ["a search for a fragment's poses with the learned potential PET-MAD (99 atoms): 700 s on 16 vCPUs (AMD EPYC).", "a search for a step's saddles with the learned potential PET-MAD (99 atoms): 678 s on 16 vCPUs (AMD EPYC).", "rev-vdW-DF2 search for a saddle and its ends in our DFT code, with the learned potential PET-MAD choosing the steps (99 atoms): 1,182 s on 16 vCPUs (Intel Xeon).", "rev-vdW-DF2 relaxation of a slab in our DFT code (90 atoms): 52 s on 16 vCPUs (Intel Xeon).", "rev-vdW-DF2 single point on a slab in our DFT code, with a search for lower electronic states, 3 runs (90 to 99 atoms): 31 to 649 s each on 16 vCPUs (AMD EPYC, Intel Xeon).", "r²SCAN+rVV10 single point on a slab in our DFT code, with a search for lower electronic states, 2 runs (90 to 99 atoms): 119 to 280 s each on 16 vCPUs (AMD EPYC, Intel Xeon).", "optB88-vdW single point on a slab in our DFT code, with a search for lower electronic states, 2 runs (90 to 99 atoms): 33 to 89 s each on 16 vCPUs (AMD EPYC, Intel Xeon).", "RPBE single point on a slab in our DFT code, with a search for lower electronic states, 2 runs (90 to 99 atoms): 44 to 92 s each on 16 vCPUs (AMD EPYC, Intel Xeon).", "searches for saddles and their ends with a learned potential, and not DFT (99 atoms): 19 s on one shared H100.", "rev-vdW-DF2 force constants of an adsorbate by finite differences in our DFT code, 2 runs (99 atoms): 510 to 718 s each on 16 vCPUs (AMD EPYC, Intel Xeon)."]}